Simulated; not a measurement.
{"formula": "K3InPu2O9", "space_group": "P-3m1", "property": "magnetic ground state among collinear orders", "method": {"name": "r²SCAN", "program": "dft", "known_error": "On compounds of Ce, Yb and the actinides in our tests, it told rightly whether a magnet has a net moment or is an antiferromagnet in 29 of 41, and gave moments to 30 of 43 that have no magnetic order."}, "notes": ["The moments are spins alone, and a site's is that within a sphere whose radius is about 0.4 of its atom's shortest bond.", "A label such as O2 counts that element's sites, in the structure's order.", "The values with spin–orbit coupling rest on a further run, with no atom moved and the spins started along c. All the others leave it out. A small change in an actinide's spin doesn't show that the coupling matters little.", "A partly filled 5f shell has several states in r²SCAN, and a calculation can end in one that is up to 0.1 eV per atom above the lowest, with another gap and another ranking of the magnetic orders.", "The moments on plutonium are the spins alone, without the orbital moment, which opposes the spin and is usually as large or larger. The real moments on plutonium, and their order, may be quite different, or they may vanish.", "r²SCAN puts the filled 5f levels of plutonium too high and the empty ones too low, so the real gap may be much wider than r²SCAN's, as it was by 1.5 to 2 eV in our tests of three dioxides.", "With spin–orbit coupling a gap in r²SCAN is usually too narrow, so it needn't be nearer the real one than the gap without."], "caution": "Some of these results are doubtful; see the notes after them.", "values": {"magnetic_order": "ferrimagnetic", "kind_of_order_is_decided_in_this_method": true, "net_moment_μB_per_formula_unit": 2.0, "magnetisation_T": 0.1, "site_moments_μB": {"Pu": [2.7, -1.08], "O2": [0.05, -0.05]}, "with_spin_orbit": {"sizes_of_spin_moments_μB": {"Pu": {"from": 0.99, "to": 2.49}}, "net_spin_moment_μB_per_formula_unit": 1.86}, "without_it_on_the_same_k_points": {"sizes_of_spin_moments_μB": {"Pu": {"from": 1.08, "to": 2.7}}, "net_spin_moment_μB_per_formula_unit": 2.0}, "list_of_orders": [{"order": "spins opposed in 1/3 of the Pu–Pu pairs at 4.23 Å, 2/3 at 5.88 Å and 2/3 at 5.92 Å", "energy_meV_per_magnetic_atom": -73}, {"order": "spins opposed in 1/3 of the Pu–Pu pairs at 4.23 Å, 1/3 at 5.88 Å and 2/3 at 5.92 Å", "energy_meV_per_magnetic_atom": -72}, {"order": "parallel spins", "energy_meV_per_magnetic_atom": 0}, {"order": "spins opposed in none of the Pu–Pu pairs at 4.23 Å, all at 5.88 Å and none at 5.92 Å", "energy_meV_per_magnetic_atom": 3.7}, {"order": "spins opposed in all of the Pu–Pu pairs at 4.23 Å, none at 5.88 Å and none at 5.92 Å", "energy_meV_per_magnetic_atom": 106}]}, "structure": {"cell": {"a": 5.936, "c": 7.294}, "sites": [["K", "1a", 0, 0, 0], ["K", "2d", "1/3", "2/3", 0.3397], ["In", "1b", 0, 0, 0.5], ["Pu", "2d", "1/3", "2/3", 0.8266], ["O", "3e", 0.5, 0, 0], ["O", "6i", 0.1714, 0.8286, 0.6726]], "relaxed_in": "r²SCAN", "starting_structure": "a calculated one from the Alexandria database"}, "ground_state": {"method": "r²SCAN", "program": "dft", "energy_above_hull_meV_per_atom": 61}, "notes_on_the_results": {"notes": ["By their coarse meshes of k-points, the list's energies can be several meV off.", "Spins are opposed in all of the Pu–Pu pairs at 4.26 Å and in all at 5.87 Å. The pairs that O bridges at over 140° are Pu–O–Pu at 4.26 Å (180°), all opposed.", "This is the lowest state found from 14 collinear starts. The list's distances and energies, per Pu, are from rougher runs with fewer k-points, on the structure to which parallel spins first relaxed. The order that ends lowest has all at 4.23 Å, all at 5.88 Å and none at 5.92 Å opposed. With the two compared states relaxed and with the full k-points, this state lies 57 meV per Pu below parallel spins. The list leaves out further states, from +18.2 up. In the list, the states at 0, +3.7 and +106 are metals.", "The starting structure's symmetry leaves electrons in a partly filled degenerate level, which this order's lower symmetry splits. Parallel spins weren't found with it split alike, so the difference between the two isn't a coupling of spins alone.", "Spin–orbit coupling, which the search of orders leaves out, splits an f shell's levels by itself, so the real crystal may gain nothing by distorting.", "In its magnetic order, a distortion shifts atoms by up to 0.10 Å, which is averaged out in the structure that is given. Before that averaging, half of Pu has 6 O (3 at 2.03 and 3 at 2.24 Å) and half has 6 O (3 at 1.99 and 3 at 2.02 Å)."]}}